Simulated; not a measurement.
{"formula": "AgHg2GaSe4", "space_group": "I-42m", "property": "electric field gradients and quadrupole couplings", "method": {"name": "r²SCAN+rVV10", "program": "dft", "known_error": "These runs use's own PAW data, which differ from the ground state's."}, "notes": ["The gradients are for atoms at rest. Vzz is the tensor's principal value of largest size. A coupling is the size of eQVzz/h, for the isotope's tabulated quadrupole moment Q (Stone, IAEA, INDC(NDS)-0833, 2021).", "Spin–orbit coupling is left out, which can move the gradients at and beside Hg. In our tests it moved some heavy elements' by next to nothing, and Bi's in Bi₂Se₃ by over half.", "We haven't compared a gradient at Hg with measurement, so the known error doesn't cover it.", "The remaining notes are on the crystal's structure and ground state.", "r²SCAN+rVV10 puts Cu's and Ag's filled d levels too high, so such a compound's gap is typically 0.6 to 1.1 eV too narrow, and can close."], "caution": "Some of these results are doubtful; see the notes after them.", "structure": {"cell": {"a": 6.063, "c": 11.613}, "sites": [["Ag", "2a", 0, 0, 0], ["Hg", "4d", 0, 0.5, 0.25], ["Ga", "2b", 0, 0, 0.5], ["Se", "8i", 0.2346, 0.2346, 0.3849]], "relaxed_in": "r²SCAN+rVV10", "starting_structure": "a calculated one, made by putting other elements into a structure from the Materials Project or the Crystallography Open Database and relaxing it with the learned potential PET-OMat"}, "values": {"sites": {"Ag": {"Vzz_1e21_V_per_m2": 5.62, "asymmetry": 0.0}, "Hg": {"Vzz_1e21_V_per_m2": -1.62, "asymmetry": 0.0, "Vzz_axis": "along c", "isotope": "201Hg", "quadrupole_coupling_size_MHz": 15.1, "highest_NQR_line_MHz": 7.57}, "Ga": {"Vzz_1e21_V_per_m2": 0.49, "asymmetry": 0.0, "isotope": "69Ga", "quadrupole_coupling_size_MHz": 2.01, "highest_NQR_line_MHz": 1.0}, "Se": {"Vzz_1e21_V_per_m2": -13.2, "asymmetry": 0.67}}}, "ground_state": {"method": "r²SCAN+rVV10", "program": "dft", "energy_above_hull_meV_per_atom": 14, "magnetic_order": "none"}, "notes_on_the_results": {"notes": ["At Ag, Ga and Se, a coarser mesh of k-points may change the gradient by up to a quarter, or by 0.04 × 10²¹ V/m² where it is small."]}, "run_times": {"this_property": ["r²SCAN+rVV10 single point with electric field gradients (8 atoms, 2,025 k-points): 2.4 min on 4 vCPUs (Intel Xeon).", "r²SCAN+rVV10 single point with electric field gradients on a coarser k-mesh as a check (8 atoms, 864 k-points): 43 s on 4 vCPUs (Intel Xeon).", "Together these used 13 vCPU-minutes."]}}